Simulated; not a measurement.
{"formula": "ZrSi2", "space_group": "Cmcm", "property": "the elastic constants, and the bulk, shear and Young's moduli, in HSE06+D3", "method": {"name": "small strains in HSE06, starting from the crystal as relaxed in HSE06+D3", "program": "dft", "run_in": "HSE06+D3", "as_run": ["The DFT code strained the relaxed crystal in HSE06+D3. Its stresses are corrected for a coarse k-mesh by runs of r²SCAN+rVV10. r²SCAN has next to no gap there, so that correction is rough. In our tests on six metals, a third fewer k-points along each axis of the coarse mesh moved the bulk modulus by up to 1% and the shear modulus by up to 17%."], "by_quantity": ["elastic constant C₁₁, elastic constant C₁₂, elastic constant C₁₃, elastic constant C₃₃, elastic constant C₄₄, elastic constant C₆₆, isotropic Poisson's ratio, isotropic shear modulus, isotropic Young's modulus: HSE06+D3; perhaps far from converged in the k-mesh"], "in_general": "The crystal is relaxed in HSE06, with D3 dispersion if its ground state is in HSE06+D3 or has layers, chains or molecules, and strained slightly along each independent direction, in its magnetic order. Each cell's atoms are relaxed on a coarse k-mesh, and r²SCAN's change of stress on a fine one corrects for that, except in magnetic, correlated or nearly gapless insulators. The moduli are Hill's means at 0 K. The DFT code relaxes the crystal and each strained cell's atoms, and gives the stresses. Our own scripts combine them and fit the constants.", "caveats": ["A hybrid's shear constants of a metal may be far from converged on this k-mesh, and any instability may be the mesh's. In one test in PBE0, C₁₁ − C₁₂ ran from −29 to +86 GPa over five meshes."]}, "values": {"bulk_modulus_in_HSE06+D3_in_GPa": 149, "shear_modulus_in_HSE06+D3_in_GPa": 120, "Young's_modulus_in_HSE06+D3_in_GPa": 283}, "structure": {"cell": {"a": 3.638, "b": 14.427, "c": 3.608}, "sites": [["Zr", "4c", 0, 0.105, 0.25], ["Si", "4c", 0, 0.4462, 0.25], ["Si", "4c", 0, 0.7496, 0.25]], "relaxed_in": "HSE06+D3", "starting_structure": "a measured one from the Crystallography Open Database"}, "notes_on_the_results": {"notes": ["The DFT code strained the relaxed crystal in HSE06+D3. Its stresses are corrected for a coarse k-mesh by runs of r²SCAN+rVV10. r²SCAN has next to no gap there, so that correction is rough. In our tests on six metals, a third fewer k-points along each axis of the coarse mesh moved the bulk modulus by up to 1% and the shear modulus by up to 17%.", "Elastic constants in GPa (atoms relaxed under strains of about 2%, x along a and y in the plane of a and b): C₁₁ = 282, C₁₂ = 89.9, C₁₃ = 108, C₂₂ = 212, C₂₃ = 72.1, C₃₃ = 340, C₄₄ = 135, C₅₅ = 159, C₆₆ = 139.", "A polycrystal, by Hill's mean: bulk modulus 149 GPa, shear modulus 120 GPa, Young's modulus 283 GPa, Poisson's ratio 0.18.", "Held at the hybrid's lattice and not its own, and with its atoms relaxed, r²SCAN+rVV10 gives a bulk modulus of 163 GPa and a shear modulus of 119 GPa."]}, "run_times": {"this_calculation": ["r²SCAN+rVV10 relaxation in a fixed cell for the elastic constants, 7 runs (6 atoms, 19×19×19 k-mesh): from 84 s to 3.2 min (both of those: 5 steps) on 16 vCPUs, summing to 13 min.", "HSE06+D3 relaxation in a fixed cell for the elastic constants, 6 runs (6 atoms, 189 k-points): from 2.1 min (4 steps) to 6.8 min (5 steps) on 16 vCPUs, summing to 22 min.", "r²SCAN+rVV10 single point for the elastic constants, 6 runs (6 atoms, 189 k-points): 4 to 5 s each on 4 vCPUs (AMD EPYC), summing to 29 s.", "r²SCAN+rVV10 single point for the elastic constants, 6 runs (6 atoms, 19×19×19 k-mesh): 16 to 54 s each on 16 vCPUs, summing to 4.0 min.", "Together these used 10 vCPU-hours."]}}